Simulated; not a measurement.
{"formula": "RbGdHgTe3", "space_group": "Cmcm", "property": "effective masses", "method": {"name": "r²SCAN+rVV10 without spin–orbit coupling or phonons, as the bare bands' conductivity masses, averaged over each edge's carriers at 300 K", "program": "The DFT code and BoltzTraP2 26.3.1", "known_error": "We have no test on magnets, whose masses depend strongly on the functional."}, "notes": ["A carrier's mass is the harmonic mean over directions.", "The distance to the next band is the least at one k-point, among the states within 0.1 eV of the edge.", "Spin–orbit coupling on its heavy atoms can change the masses markedly.", "The moments are held in their order, which a real crystal may have lost at 300 K. Another order, even of nearly the same energy, can halve or double a heavy mass.", "The remaining notes are on the crystal's structure and ground state.", "The gap in r²SCAN+rVV10 is typically 20 to 30% too narrow, by our tests.", "With spin–orbit coupling a gap in r²SCAN+rVV10 is usually too narrow, so it needn't be nearer the real one than the gap without.", "r²SCAN+rVV10 can choose the wrong magnetic order, or give one to a crystal that really has none."], "caution": "The crystal's structure or ground state is in some doubt; see the notes after the results.", "structure": {"cell": {"a": 4.493, "b": 15.967, "c": 11.765}, "sites": [["Rb", "4c", 0, 0.2464, 0.25], ["Gd", "4a", 0, 0, 0], ["Hg", "4c", 0, 0.5422, 0.25], ["Te", "4c", 0, 0.928, 0.25], ["Te", "8f", 0, 0.3676, 0.547]], "relaxed_in": "r²SCAN+rVV10", "starting_structure": "a calculated one from the Open Quantum Materials Database"}, "values": {"electron_mass_mₑ": 0.31, "electron_masses_by_direction_mₑ": {"along a": 0.2, "along c": 0.36, "along b": 0.52}, "electron_density_of_states_mass_mₑ": 0.3, "effective_density_of_conduction_states_at_300_K_per_cm3": 4.2e+18, "distance_to_the_next_conduction_band_of_its_spin_eV": 0.3, "hole_mass_mₑ": 0.47, "hole_masses_by_direction_mₑ": {"along a": 0.2, "along c": 1.3, "along b": 1.9}, "hole_density_of_states_mass_mₑ": 0.71, "effective_density_of_valence_states_at_300_K_per_cm3": 1.5e+19, "distance_to_the_next_valence_band_of_its_spin_eV": 0.1}, "ground_state": {"method": "r²SCAN+rVV10", "program": "dft", "energy_above_hull_meV_per_atom": 0, "magnetic_order": "antiferromagnetic"}, "notes_on_the_results": {"notes": ["The magnetic cell is twice as large as the crystal's primitive cell. That folds the bands, so the next band can be the same one, brought from another wavevector.", "The remaining notes are on the crystal's structure and ground state.", "The ground state's band edges weren't searched for again with spin–orbit coupling, so its gap with that may be too wide."]}, "run_times": {"this_property": ["r²SCAN+rVV10 single point with band energies, 6 runs (24 atoms, 72 k-points, spin-polarised): from 43 s (bands at 26 k-points) to 6.3 min (bands at 320 k-points) on 16 vCPUs, summing to 19 min.", "BoltzTraP2, band interpolation and Boltzmann transport (24 atoms, 36 bands, 661 irreducible k-points): 18 s on 4 vCPUs (Intel Xeon).", "Together these used 5.1 vCPU-hours."]}}